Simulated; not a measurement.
{"formula": "Tl3Sc2VSe6", "space_group": "C2/m", "property": "band gap", "method": {"name": "HSE06, without phonons or spin–orbit coupling", "program": "dft", "known_error": "In our tests on 44 magnetic insulators of 3d metals, HSE06 missed the measured gap, mostly an edge of absorption, by 0.7 eV on average, and was usually too wide."}, "notes": ["The least direct gap is taken within one spin.", "Spin–orbit coupling, which is left out, may narrow or close this gap.", "In our tests on 202 insulators with thallium, it took 0.15 eV off the gap in the median, and up to 1.0.", "HSE06 can open a false gap in a magnetic chalcogenide, pnictide or intermetallic compound of V, Cr, Fe, Co or Ni that is really a metal, or make a real gap far too wide: in one of our tests three times the measured one.", "HSE06 with spin–orbit coupling isn't set up here for magnets.", "Coordinates of k are in the reciprocal axes of the conventional cell.", "The remaining notes are on the crystal's structure and ground state.", "Without a U, r²SCAN+rVV10 can turn an insulating sulfide or selenide with moments into a metal, as r²SCAN did GaV₄S₈ in our tests, though most such metals had no gap in HSE06 either.", "r²SCAN+rVV10 can give a metal moments that are too large, or that the real one lacks, and can choose the wrong order."], "values": {"band_gap_eV": 0.39, "gap_type": "indirect", "valence_top_at": "zone-boundary point k = (0, 0, 0.5)", "conduction_bottom_at": "zone-boundary point k = (0, 1, 0.5)", "least_direct_gap_eV": 0.53, "least_direct_gap_at": "zone-boundary point k = (0, 0, 0.5)", "band_gap_with_spin_orbit_eV": null}, "structure": {"cell": {"a": 6.763, "b": 11.564, "c": 7.952, "beta": 106.64}, "sites": [["Tl", "2a", 0, 0, 0], ["Tl", "4g", 0, 0.3285, 0], ["Sc", "4h", 0, 0.1655, 0.5], ["V", "2d", 0, 0.5, 0.5], ["Se", "4i", 0.2406, 0, 0.6984], ["Se", "8j", 0.225, 0.3397, 0.6909]], "relaxed_in": "r²SCAN+rVV10", "starting_structure": "a calculated one from the Alexandria database"}, "ground_state": {"method": "r²SCAN+rVV10", "program": "dft", "energy_above_hull_meV_per_atom": 22, "band_gap_eV": 0.0, "band_gap_with_spin_orbit_eV": 0.0, "magnetic_order": "ferromagnetic"}, "notes_on_the_results": {"notes": ["Both edges belong to the majority spin."]}, "run_times": {"this_property": ["HSE06 single point with band energies, 3 runs (12 atoms, 48 k-points, spin-polarised): from 2.0 min to 3.9 min (both of those: bands at 4 k-points) on 16 vCPUs (Intel Xeon), summing to 9.1 min.", "PBEsol+U single point, 2 runs (12 atoms, 12 k-points, spin-polarised): 7 to 10 s each on 4 vCPUs (Intel Xeon).", "PBEsol+U search for the lowest filling of the orbitals (12 atoms, 12 k-points, spin-polarised, light settings): 29 s on 4 vCPUs (Intel Xeon).", "Together these used 2.5 vCPU-hours."]}}